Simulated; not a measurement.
{"formula": "Zr5Fe2Pt", "space_group": "I4/mcm", "property": "orbital make-up of the electronic states", "method": {"name": "r²SCAN, with Löwdin's projections of the states", "program": "our DFT code", "known_error": "In our tests on 61 crystals, our DFT code and VASP agreed within 0.05 eV on a centre and 1 point on a share nine times in ten, but another choice of orbitals often changes a share by 10 to 60% of itself, and typically moves a centre by 0.1 eV, or by 0.3 for an early metal's d and 0.7 for a metal's p."}, "notes": ["Our DFT code projects the states on free atoms' orbitals, made orthogonal by Löwdin's method, and our own script averages over energy, so counts and shares are approximate.", "A shell's centre is the mean energy of the middle 80% of its filled states, over all its element's atoms, and its marks are the means around their 10% and 90% points. Its count includes its share of the bonds, so a formally empty shell has one too.", "Energies are from the Fermi level, and states are counted down to −12 eV, or −17 for Zr 4d. A shell may have gaps between its marks, so its centre is a mean and needn't be a level. Weight in a distant band can pull a mark far out, and the centre too.", "Densities of states are of both spins, and are converged to about 5%, except beside narrow peaks and in dips. Those at the Fermi level are averaged over about 0.1 eV, so beside a steep edge they take in its tail.", "The rest of the states lies in shells that aren't named, such as most elements' outer s, or in no orbital, as between the atoms. Most metals' empty p shells aren't projected on, so their neighbours' counts and shares take in part of that weight.", "These states are calculated without spin–orbit coupling, which would split Pt 5d.", "The remaining notes are on the crystal's structure and ground state.", "r²SCAN puts the magnetic metals Cr, Fe and Co too low in energy beside many of their compounds, so one that has been made can seem unstable, most of all where that element is among its competing phases.", "r²SCAN can give a metal moments that are too large, or that the real one lacks, and can choose the wrong order."], "structure": {"cell": {"a": 7.002, "c": 12.432}, "sites": [["Zr", "4c", 0, 0, 0], ["Zr", "16l", 0.1635, 0.6635, 0.1462], ["Fe", "8h", 0.3801, 0.8801, 0], ["Pt", "4a", 0, 0, 0.25]], "relaxed_in": "r²SCAN", "starting_structure": "a calculated one from the Alexandria database"}, "values": {"filled_shells": {"Zr 4d": {"electrons_per_atom": 3.1, "centre_eV": -1.89, "lower_mark_eV": -4.2, "upper_mark_eV": -0.3}, "Fe 3d": {"electrons_per_atom": 6.8, "centre_eV": -2.4, "lower_mark_eV": -3.7, "upper_mark_eV": -0.8}, "Pt 5d": {"electrons_per_atom": 8.8, "centre_eV": -3.95, "lower_mark_eV": -4.4, "upper_mark_eV": -2.5}}, "states_at_the_fermi_level_per_eV_per_atom": 1.04, "mean_states_per_eV_per_atom_in_ranges_from_the_fermi_level": {"−1.5 to 0 eV": 1.05, "−0.3 to 0 eV": 0.92, "0 to 0.3 eV": 0.96, "0 to 1.5 eV": 1.17}, "shares_at_the_fermi_level_percent": {"Zr 4d": 65, "Fe 3d": 16, "Pt 5d": 3, "the rest": 15}, "states_at_the_fermi_level_per_eV_per_atom_of_its_element": {"Zr 4d": 1.09, "Fe 3d": 0.69, "Pt 5d": 0.25}}, "ground_state": {"method": "r²SCAN", "program": "our DFT code", "energy_above_hull_meV_per_atom": 106, "magnetic_order": "antiferromagnetic"}, "notes_on_the_results": {"notes": ["Within 1.5 eV of the Fermi level the density of states, per eV and atom and averaged over about 0.1 eV, is highest (1.53) at +1.30 eV. Within 1.5 eV of the Fermi level it is lowest (0.76) at −0.25 eV."]}, "run_times": {"this_property": ["Our DFT code, r²SCAN single point with density of states (32 atoms, 75 k-points, 600-point k-mesh for the density of states, spin-polarised): 2.9 min on 16 vCPUs (AMD EPYC)."]}}